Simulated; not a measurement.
{"formula": "Zn5Se4S", "space_group": "R3m", "property": "electronic permittivity and Born charges", "method": {"name": "HSE06 perturbation theory, with the ions held, on the structure from r²SCAN", "program": "dft", "known_error": "In our tests of HSE06 on 19 crystals without moments, the electronic permittivity was typically 2% from the measured one, and at worst 35% too low."}, "notes": ["Those differ slightly, which adds to the error of any difference between the runs, and can by itself fail a check.", "The indices and the reflectance, at normal incidence, hold well below the gap and above the vibrations, and the polarisability is by Clausius and Mossotti's relation. A single permittivity is a mean over directions, and the single index and the reflectance follow from the mean electronic permittivity. The principal indices are listed lowest first, and the birefringence is their spread.", "Tensors have x along a and y in the plane of a and b, and a Born tensor is that of the atom at its site's listed position, with a row for each direction of the field. An element's sites are numbered in the structure's order.", "The structure's stability wasn't tested in HSE06.", "The remaining notes are on the crystal's structure and ground state.", "The gap in r²SCAN is typically 20 to 30% too narrow, by our tests."], "caution": "Some of these results are doubtful; see the notes after them.", "structure": {"cell": {"a": 3.967, "c": 48.6}, "sites": [["Zn", "3a", 0, 0, 0], ["Zn", "3a", 0, 0, 0.1978], ["Zn", "3a", 0, 0, 0.3956], ["Zn", "3a", 0, 0, 0.5988], ["Zn", "3a", 0, 0, 0.7968], ["Se", "3a", 0, 0, 0.1474], ["Se", "3a", 0, 0, 0.5484], ["Se", "3a", 0, 0, 0.7464], ["Se", "3a", 0, 0, 0.9495], ["S", "3a", 0, 0, 0.3476]], "relaxed_in": "r²SCAN", "starting_structure": "a calculated one from the Materials Project"}, "values": {"electronic_permittivity": 5.84, "refractive_index": 2.42, "principal_refractive_indices": [2.415, 2.418, 2.418], "birefringence": 0.003, "reflectance_below_the_gap": 0.172, "electronic_polarisability_Å3_per_formula_unit": 32.6, "electronic_permittivity_tensor": [[5.85, 0, 0], [0, 5.85, 0], [0, 0, 5.83]], "born_charges_e": [{"site": "Zn1", "mean": 2.14, "tensor": [[2.11, 0, 0], [0, 2.11, 0], [0, 0, 2.22]]}, {"site": "Zn2", "mean": 2.01, "tensor": [[2.02, 0, 0], [0, 2.02, 0], [0, 0, 1.99]]}, {"site": "Zn3", "mean": 2.05, "tensor": [[2.05, 0, 0], [0, 2.05, 0], [0, 0, 2.06]]}, {"site": "Zn4", "mean": 2.0, "tensor": [[2.01, 0, 0], [0, 2.01, 0], [0, 0, 1.99]]}, {"site": "Zn5", "mean": 2.02, "tensor": [[2.02, 0, 0], [0, 2.02, 0], [0, 0, 2.0]]}, {"site": "Se1", "mean": -2.01, "tensor": [[-2.02, 0, 0], [0, -2.02, 0], [0, 0, -1.99]]}, {"site": "Se2", "mean": -2.01, "tensor": [[-2.02, 0, 0], [0, -2.02, 0], [0, 0, -1.98]]}, {"site": "Se3", "mean": -2.0, "tensor": [[-2.01, 0, 0], [0, -2.01, 0], [0, 0, -1.99]]}, {"site": "Se4", "mean": -2.0}, {"site": "S", "mean": -2.21, "tensor": [[-2.18, 0, 0], [0, -2.18, 0], [0, 0, -2.29]]}]}, "ground_state": {"method": "r²SCAN", "program": "dft", "energy_above_hull_meV_per_atom": 8, "magnetic_order": "none"}, "notes_on_the_results": {"notes": ["The field's k-mesh was a little too coarse. So HSE06's response is corrected by two thirds of the change that r²SCAN shows from that mesh to a converged one, since HSE06's electronic permittivity changed by about that share in our tests. Uncorrected, the mean electronic permittivity is 5.64."]}, "run_times": {"this_property": ["HSE06 single point (10 atoms, 25 k-points): 13 s on 16 vCPUs (AMD EPYC).", "HSE06 DFPT permittivity and Born charges with their ground state (10 atoms, 25 k-points): 7.4 min on 16 vCPUs (AMD EPYC).", "r²SCAN DFPT permittivity and Born charges with their ground state (10 atoms, 25 k-points): 75 s on 4 vCPUs (AMD EPYC).", "r²SCAN DFPT permittivity and Born charges with their ground state (10 atoms, 100 k-points, 100-point k-mesh for the density and further k-points of its own for the field's response): 42 s on 16 vCPUs (AMD EPYC).", "Together these used 2.3 vCPU-hours."]}}